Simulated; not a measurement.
{"formula": "HfTi2Ni3PdAs4", "space_group": "Pm", "property": "band gap", "method": {"name": "HSE06, without phonons or spin–orbit coupling, but for the values that name the coupling", "program": "dft", "known_error": "In our tests HSE06 closed several narrow gaps, of up to 0.3 eV, and an optical one of 0.75 eV. A zero can also be false where the real crystal has a lower symmetry."}, "values": {"band_gap_eV": 0.0, "band_gap_with_spin_orbit_eV": 0.0}, "structure": {"cell": {"a": 6.35, "b": 3.72, "c": 7.229, "beta": 90.71}, "sites": [["Hf", "1a", 0, 0, 0], ["Ti", "1a", 0.4905, 0, 0.1279], ["Ti", "1b", 0.9292, 0.5, 0.6198], ["Ni", "1a", 0.0878, 0, 0.3714], ["Ni", "1b", 0.3027, 0.5, 0.875], ["Ni", "1b", 0.8438, 0.5, 0.2546], ["Pd", "1a", 0.5992, 0, 0.737], ["As", "1a", 0.2108, 0, 0.6772], ["As", "1a", 0.7079, 0, 0.4161], ["As", "1b", 0.2258, 0.5, 0.2107], ["As", "1b", 0.6977, 0.5, 0.9482]], "relaxed_in": "r²SCAN", "starting_structure": "a calculated one from the Open Quantum Materials Database"}, "ground_state": {"method": "r²SCAN", "program": "dft", "energy_above_hull_meV_per_atom": 24, "band_gap_eV": 0.0, "band_gap_with_spin_orbit_eV": 0.0, "magnetic_order": "none"}, "notes_on_the_results": {"notes": ["The valence and conduction bands overlap, by at least 0.45 eV.", "When HSE06 is made self-consistent with spin–orbit coupling, any gap is still under 0.05 eV."]}, "run_times": {"this_property": ["HSE06 single point with band energies (11 atoms, 105 k-points, bands at 14 k-points): 64 s on 16 vCPUs (AMD EPYC).", "HSE06+SOC single point with band energies (11 atoms, 105 k-points, bands at 4 k-points): 4.5 min on 32 vCPUs (AMD EPYC).", "Together these used 2.7 vCPU-hours."]}}